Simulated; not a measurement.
{"formula": "LaSc3Te6", "space_group": "P2_1/m", "property": "orbital make-up of the electronic states", "method": {"name": "r²SCAN+rVV10, with Löwdin's projections of the states", "program": "our DFT code", "known_error": "In our tests on 61 crystals, our DFT code and VASP agreed within 0.05 eV on a centre and 1 point on a share nine times in ten, but another choice of orbitals often changes a share by 10 to 60% of itself, and typically moves a centre by 0.1 eV, or by 0.3 for an early metal's d and 0.7 for a metal's p."}, "notes": ["Our DFT code projects the states on free atoms' orbitals, made orthogonal by Löwdin's method, and our own script averages over energy, so counts and shares are approximate.", "A shell's centre is the mean energy of the middle 80% of its filled states, over all its element's atoms, and its marks are the means around their 10% and 90% points. Its count includes its share of the bonds, so a formally empty shell has one too.", "Energies are from the valence-band top, and states are counted down to −12 eV, or −17 for La 5d, Sc 3d, Te 5s and Te 5p. A shell may have gaps between its marks, so its centre is a mean and needn't be a level. Weight in a distant band can pull a mark far out, and the centre too.", "The shares of the highest filled and the lowest empty state are means over any states that are degenerate with them. Those within 0.3 eV can differ, since a flatter band nearby can outweigh that state.", "The rest of the states lies in shells that aren't named, such as most elements' outer s, or in no orbital, as between the atoms. Most metals' empty p shells aren't projected on, so their neighbours' counts and shares take in part of that weight.", "The d shells of La and Sc are wide enough to take in part of the neighbours' states, so their weight in the filled states can be too high.", "The f shell of La is empty in the free atom, so its count is mixed in from other states, and its weight in the filled states depends much on the projection.", "r²SCAN puts the empty f levels of La too low, so their share of the lowest empty states can be too high.", "These states are calculated without spin–orbit coupling, which would split Te 5p, and could mix or swap the make-up of the band edges.", "The remaining notes are on the crystal's structure and ground state.", "The ground state's band edges weren't searched for again with spin–orbit coupling, so its gap with that may be too wide. The ground state's two gaps alone don't show whether spin–orbit coupling has inverted the bands."], "caution": "The crystal's structure or ground state is in some doubt; see the notes after the results.", "values": {"filled_shells": {"La 5d": {"electrons_per_atom": 2.0, "centre_eV": null, "lower_mark_eV": null, "upper_mark_eV": -1.3}, "La 4f": {"electrons_per_atom": 0.2, "centre_eV": -1.94, "lower_mark_eV": -4.7, "upper_mark_eV": -0.8}, "Sc 3d": {"electrons_per_atom": 1.7, "centre_eV": -2.55, "lower_mark_eV": null, "upper_mark_eV": -1.1}, "Te 5s": {"electrons_per_atom": 1.7, "centre_eV": -11.11, "lower_mark_eV": -11.7, "upper_mark_eV": -10.0}, "Te 5p": {"electrons_per_atom": 4.6, "centre_eV": -2.71, "lower_mark_eV": -4.4, "upper_mark_eV": -1.2}}, "shares_within_0.3_eV_of_the_valence_band_top_percent": {"Te 5p": 82, "Sc 3d": 10, "La 5d": 2, "La 4f": 1, "Te 5s": 1, "the rest": 4}, "shares_within_0.3_eV_of_the_conduction_band_bottom_percent": {"Sc 3d": 57, "La 5d": 23, "Te 5p": 11, "La 4f": 3, "the rest": 6}, "shares_of_the_highest_filled_state_percent": {"Te 5p": 72, "Sc 3d": 15, "La 5d": 7, "La 4f": 1, "the rest": 5}, "shares_of_the_lowest_empty_state_percent": {"Sc 3d": 52, "La 5d": 22, "Te 5p": 17, "La 4f": 2, "Te 5s": 1, "the rest": 7}}, "structure": {"cell": {"a": 12.098, "b": 4.25, "c": 12.357, "beta": 109.42}, "sites": [["La", "2e", 0.0519, 0.25, 0.2021], ["Sc", "2e", 0.1568, 0.25, 0.5864], ["Sc", "2e", 0.4434, 0.25, 0.3394], ["Sc", "2e", 0.68, 0.25, 0.001], ["Te", "2e", 0.1259, 0.25, 0.9681], ["Te", "2e", 0.3885, 0.25, 0.5574], ["Te", "2e", 0.4799, 0.25, 0.116], ["Te", "2e", 0.7264, 0.25, 0.77], ["Te", "2e", 0.7962, 0.25, 0.2514], ["Te", "2e", 0.9162, 0.25, 0.5868]], "relaxed_in": "r²SCAN+rVV10", "starting_structure": "a calculated one from the Alexandria database"}, "ground_state": {"method": "r²SCAN+rVV10", "program": "our DFT code", "energy_above_hull_meV_per_atom": 32, "magnetic_order": "none"}, "notes_on_the_results": {"notes": ["Part of La 5d lies far down, among the s bands, which pull its lower mark down to −9.7 eV, and can pull its centre too, which comes out at −3.35 eV, so neither is given as a value.", "Part of Sc 3d lies far down, among the s bands, which pull its lower mark down to −7.1 eV, so that isn't given as a value.", "The remaining notes are on the crystal's structure and ground state.", "In r²SCAN+rVV10, a gap as narrow as this crystal's is often half the real one, or less."]}, "run_times": {"this_property": ["Our DFT code, r²SCAN+rVV10 single point with density of states (20 atoms, 63 k-points, 325-point k-mesh for the density of states): 89 s on 16 vCPUs (AMD EPYC)."]}}